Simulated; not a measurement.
{"material": "amorphous In₅Se₉₅", "family": "infrared chalcogenide glasses", "design": {"base": "Se", "second": "In", "second_percent": 5, "third": null, "third_percent": 0, "fourth": null, "fourth_percent": 0}, "nominal_atomic_percent": {"In": 5.0, "Se": 95.0}, "method": "One cell of this glass, which learned potentials quenched from the melt and DFT then relaxed. One cell's values scatter about the glass's. The melts were cooled under a load, which was chosen to bring six trial glasses near their measured densities. So fast a quench leaves more disorder than a real glass has, and the composition may really crystallise or unmix. VASP then calculated the cells in r²SCAN+rVV10 at one k-point, without spin. A cell counts as relaxed if no force is over 0.15 eV/Å. A learned potential proposes how the ions follow a strain or a field, and directions in which it slides are pinned. That can leave one cell's modulus a fifth too high. The moduli are Voigt's averages, an upper bound. Neighbours are counted within 0.4 Å of the sum of their covalent radii but not across four-membered rings, and their means are over the atoms. The mean bond length averages each kind of bond's median. The formation energy is from the elements' crystals and molecules, whose runs had their own cutoff and k-meshes, with no correction. The electrons' responses are plain r²SCAN's. The spectrum is of independent electrons on a finer mesh, with the empty bands raised by HSE06's shift. Tauc's line is fitted where α is 100,000 to 400,000 per cm. The index is at 1550 nm, from that spectrum alone. The index leaves out the defects' absorption, below the Tauc gap or under 0.25 eV in r²SCAN. A nearly gapless cell's index can be a fifth from the others'.", "check_against_measurements": {"summary": "Against measurements on chalcogenide films and glasses, this method's mean error, and its root-mean-square error in a change, were: density 3% low and 4% (32 cases, and 1 with no value); Young's modulus 14% low and 20% (32 cases); index 7% high and 11% (18 cases); dielectric constant κ 4% high and 24% (8 cases, and 2 with no value); Tauc gap 22% low and 29% (27 cases). Over amorphous materials of all sorts, they were 1% high and 2% for 50 bond lengths, and 1% high and 13% for 53 coordination numbers. Between like materials the Tauc gap did no better than predicting no change. There were too few cases to judge dielectric constant κ. No formation energy or thermal conductivity was compared.", "properties": {"density": {"bar": "met", "least_change_taken_as_resolved": "10%"}, "Young's modulus": {"bar": "missed, with an error in a change of 20%, against a bar of 13% and 44% for predicting no change", "least_change_taken_as_resolved": "22%"}, "refractive index": {"bar": "missed, with an error in a change of 11%, against a bar of 3.5% and 22% for predicting no change", "least_change_taken_as_resolved": "13%"}, "mean bond length": {"bar": "missed, with an error in a change of 2.7% among films, against a bar of 2% and 22% for predicting no change", "least_change_taken_as_resolved": "4%"}, "mean coordination number": {"bar": "missed, with an error in a change of 13% (15% among films), against a bar of 10% and 69% for predicting no change", "least_change_taken_as_resolved": "17%"}}, "failed": {"Tauc gap, between like materials": "an error in a change of 29%, against a bar of 9% and 24% for predicting no change"}}, "atoms_in_the_cell": {"In": 6, "Se": 95}, "density_g_per_cm3": 4.29, "youngs_modulus_gpa": 12.034, "mean_coordination": 2.198, "mean_bond_length_angstrom": 2.419, "formation_energy_ev_per_atom": 0.004, "bulk_modulus_gpa": 10.119, "shear_modulus_gpa": 4.622, "failures": [], "structure_from_the_learned_potential": {"cubic_cell_side_angstrom": 14.52, "positions_angstrom": {"In": [[0.15, 7.364, 3.53], [14.354, 5.23, 0.692], [11.826, 4.598, 3.936], [0.722, 4.583, 11.402], [12.657, 3.258, 7.144], [2.752, 7.159, 14.414]], "Se": [[14.13, 0.423, 4.546], [3.025, 4.576, 14.113], [8.717, 12.504, 5.699], [5.033, 8.336, 13.914], [10.867, 4.959, 6.351], [11.724, 12.975, 3.315], [3.184, 0.713, 3.698], [0.558, 8.573, 14.159], [0.554, 8.511, 9.371], [1.368, 0.932, 10.25], [1.551, 14.017, 14.512], [6.193, 0.073, 6.924], [4.973, 14.072, 10.435], [12.595, 2.254, 14.034], [6.915, 13.721, 13.556], [13.153, 9.799, 6.411], [9.094, 5.776, 3.16], [12.537, 6.444, 2.23], [1.889, 3.683, 8.037], [5.952, 8.306, 3.49], [2.845, 6.103, 11.004], [3.118, 12.495, 6.012], [7.939, 4.988, 5.036], [9.632, 8.901, 0.376], [12.049, 7.535, 6.294], [12.089, 14.453, 7.807], [1.936, 5.982, 2.221], [9.804, 8.26, 5.965], [11.563, 9.856, 1.412], [4.168, 4.482, 12.086], [11.373, 2.191, 3.033], [10.292, 5.439, 14.319], [0.932, 10.582, 10.396], [14.338, 2.647, 0.97], [1.166, 13.01, 7.201], [14.466, 4.772, 8.822], [3.62, 11.048, 13.602], [9.737, 9.717, 10.896], [12.477, 1.689, 9.312], [11.278, 1.121, 5.953], [7.024, 4.581, 8.025], [10.58, 2.514, 0.878], [9.869, 0.435, 11.821], [13.438, 11.741, 10.053], [1.319, 13.85, 3.323], [7.953, 6.681, 8.608], [7.435, 11.668, 3.914], [10.887, 8.419, 9.327], [4.941, 11.918, 0.795], [10.855, 12.103, 1.299], [5.758, 9.945, 6.754], [10.074, 6.253, 9.617], [0.008, 9.912, 3.262], [8.887, 0.473, 9.664], [3.65, 1.328, 9.737], [8.504, 0.151, 2.08], [5.007, 2.122, 6.952], [14.312, 3.899, 5.005], [2.444, 12.938, 12.69], [6.161, 0.796, 12.107], [4.961, 8.906, 10.252], [3.969, 9.627, 8.24], [1.291, 10.131, 1.272], [4.795, 12.876, 7.673], [10.756, 7.61, 13.339], [9.022, 12.965, 12.63], [3.104, 2.375, 2.043], [4.482, 1.425, 0.388], [3.315, 5.374, 7.258], [7.41, 6.551, 11.992], [10.128, 4.136, 12.433], [10.842, 11.699, 5.05], [13.909, 13.152, 0.411], [6.351, 2.832, 0.307], [3.905, 11.387, 2.891], [8.075, 10.712, 9.491], [5.776, 2.289, 4.664], [12.237, 11.728, 12.052], [7.624, 2.303, 2.221], [6.23, 10.77, 10.917], [0.731, 9.053, 7.067], [9.509, 8.126, 3.681], [6.071, 7.823, 5.792], [12.737, 13.84, 13.042], [4.941, 5.312, 8.978], [6.73, 6.785, 14.283], [0.347, 6.088, 5.805], [3.764, 9.042, 3.018], [7.786, 4.305, 11.837], [0.775, 0.71, 6.568], [10.033, 13.294, 8.655], [0.988, 2.146, 12.199], [13.696, 6.012, 12.835], [5.75, 4.559, 4.203], [6.551, 13.591, 2.97]]}}, "structure_relaxed_by_dft": {"cubic_cell_side_angstrom": 14.691, "positions_angstrom": {"In": [[0.191, 7.084, 3.278], [14.119, 4.925, 0.542], [12.331, 4.131, 4.061], [0.125, 4.374, 11.59], [12.974, 3.156, 7.259], [2.082, 7.458, 14.098]], "Se": [[14.426, 0.096, 4.957], [4.104, 4.243, 13.475], [8.92, 12.715, 5.822], [4.669, 8.06, 13.782], [11.286, 4.875, 6.333], [11.959, 12.855, 3.419], [3.081, 0.378, 3.48], [0.148, 9.135, 14.02], [1.145, 8.691, 9.051], [2.016, 1.197, 10.398], [1.492, 13.883, 14.462], [6.583, 0.947, 6.928], [5.338, 14.203, 10.572], [12.521, 1.829, 14.266], [7.473, 13.284, 13.617], [13.496, 9.918, 6.491], [9.175, 6.177, 3.655], [12.582, 6.084, 2.35], [2.004, 4.044, 8.35], [5.986, 8.56, 3.605], [1.864, 6.425, 11.607], [4.305, 12.821, 5.838], [7.911, 4.845, 5.089], [9.35, 9.406, 1.209], [12.468, 7.646, 6.441], [12.242, 14.474, 8.045], [1.799, 5.87, 1.477], [10.241, 8.345, 6.659], [11.334, 10.556, 0.426], [3.883, 5.204, 11.382], [11.503, 1.842, 3.146], [9.536, 5.764, 0.316], [1.87, 10.65, 10.185], [14.471, 2.372, 0.747], [2.216, 12.871, 6.958], [14.519, 4.846, 8.962], [3.732, 11.064, 13.727], [9.793, 10.153, 11.322], [13.158, 1.512, 9.349], [11.392, 1.026, 6.282], [6.402, 4.925, 8.742], [10.754, 2.536, 1.032], [9.84, 1.134, 12.249], [0.314, 12.3, 9.608], [1.141, 13.821, 3.296], [8.353, 5.969, 8.104], [7.396, 11.852, 4.246], [10.685, 8.472, 9.965], [5.068, 11.912, 0.787], [10.802, 12.612, 1.367], [6.625, 9.709, 7.163], [9.545, 6.429, 10.196], [14.584, 9.654, 3.196], [9.112, 1.013, 9.865], [4.351, 1.598, 10.21], [8.493, 0.151, 2.12], [4.628, 2.285, 6.922], [0.072, 3.471, 5.107], [2.793, 13.029, 12.761], [6.295, 0.29, 12.684], [5.07, 9.311, 10.426], [4.719, 10.398, 8.357], [1.125, 10.165, 1.238], [5.769, 13.541, 7.571], [8.662, 7.933, 14.28], [9.825, 13.657, 12.866], [2.916, 2.132, 1.898], [4.512, 1.264, 0.412], [3.045, 5.801, 7.198], [7.042, 6.07, 12.229], [10.227, 4.75, 13.054], [10.863, 11.613, 5.075], [14.111, 12.781, 14.428], [6.404, 2.69, 0.561], [3.775, 11.451, 2.708], [8.112, 11.328, 10.157], [4.67, 2.925, 4.678], [13.08, 11.985, 10.914], [7.59, 2.251, 2.543], [6.264, 11.023, 11.579], [1.018, 9.24, 6.772], [9.394, 8.416, 4.476], [5.742, 7.949, 5.871], [13.103, 13.709, 12.518], [4.659, 6.58, 8.747], [5.655, 5.982, 14.305], [0.487, 5.805, 5.568], [3.854, 9.105, 2.831], [8.017, 3.989, 12.289], [1.307, 0.31, 6.728], [10.072, 13.79, 9.217], [1.194, 2.149, 12.41], [13.162, 5.771, 12.993], [5.595, 5.066, 4.51], [6.61, 13.705, 3.053]]}}, "run_times": ["melt and quench on a learned NEP in LAMMPS, and an anneal on PET-MAD-S 1.6, 6 runs (97 to 101 atoms): 632 to 754 s each on 4 vCPUs (Intel Xeon).", "r²SCAN+rVV10 relaxation in VASP, 6 runs (97 to 101 atoms): 517 to 2,934 s each on 16 vCPUs (AMD EPYC, Intel Xeon).", "a step, with no result, 4 runs: 78 to 131 s each on 16 vCPUs (AMD EPYC, Intel Xeon).", "r²SCAN+rVV10 elastic constants in VASP, 6 runs (97 to 101 atoms): 697 to 1,843 s each on 16 vCPUs (AMD EPYC, Intel Xeon).", "HSE06 levels in VASP, 4 runs (97 to 101 atoms): 195 to 1,362 s each on 16 vCPUs (AMD EPYC, Intel Xeon).", "r²SCAN optical spectrum in VASP, 4 runs (97 to 101 atoms): 491 to 1,250 s each on 16 vCPUs (AMD EPYC, Intel Xeon)."]}